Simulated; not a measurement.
{"formula": "Ge3N4", "space_group": "Fd-3m", "property": "the gap in a hybrid whose exact exchange follows the crystal's screening at every distance", "method": {"name": "a range-separated dielectric-dependent hybrid, starting from the crystal as relaxed in r²SCAN", "program": "dft", "run_in": "DD-RSH-CAM with spin–orbit coupling", "in_general": "DD-RSH-CAM (Chen et al., 2018, Phys. Rev. Materials 2, 073803) has full exact exchange at short range, and at long range a share 1/ε∞, by r²SCAN. Elements beyond Ni bring spin–orbit coupling, except beside some lanthanides. Zero-point motion is omitted. On 37 semiconductors without O or Cu, at measured cells, its mean error was 0.16 eV, and plain HSE06's 0.22. Many oxides' gaps are 0.5 to 1 eV too wide. The DFT code gives the permittivity, the screening and the levels. Our own scripts fit the range, and find the band edges, taking levels between the k-mesh's points from a like hybrid of shorter range."}, "notes": ["The DFT code calculated the crystal as relaxed in r²SCAN, with no atom moved, and made its orbitals self-consistent in the dielectric-dependent hybrid DD-RSH-CAM. Here its share of exact exchange falls from 100% at short range to 15.8% at long range, and the rest is PBE's. The share is half way down when two electrons are 0.32 Å apart.", "The share at long range is the inverse of the electronic permittivity, which by perturbation theory in r²SCAN is 6.31."], "values": {"band_gap_by_DD-RSH-CAM_in_eV": 3.81, "excess_of_the_least_direct_gap_over_the_band_gap_by_DD-RSH-CAM_in_eV": 0.05, "electronic_permittivity_by_r²SCAN": 6.31, "inverse_range_of_the_screening_in_Å⁻¹": 1.49}, "structure": {"origin_choice": 2, "cell": {"a": 8.215}, "sites": [["Ge", "8a", 0.125, 0.125, 0.125], ["Ge", "16d", 0.5, 0.5, 0.5], ["N", "32e", 0.2581, 0.2581, 0.2581]], "relaxed_in": "r²SCAN", "starting_structure": "a calculated one from the Materials Project"}, "notes_on_the_results": {"notes": ["The inverse range, μ = 1.49 Å⁻¹, is fitted to the screening, as calculated at 560 wavevectors in the random-phase approximation on r²SCAN's bands.", "Band gap in DD-RSH-CAM, with spin–orbit coupling: 3.81 eV, indirect, from a point near k = (0.56, 0.56, 0) to Γ. The least direct gap is 3.86 eV, at Γ. Without the coupling the band gap is 3.83 eV. Here k is in the reciprocal axes of the conventional cell."]}, "run_times": {"this_calculation": ["r²SCAN DFPT permittivity and Born charges with their ground state (14 atoms, 5×5×5 k-mesh, 8×8×8 k-mesh for the field's response in a reduced basis): 3.0 min on 16 vCPUs (Intel Xeon).", "RPA@r²SCAN dielectric matrix at one q-point with its ground state (14 atoms, 4 k-points, 1,244 empty bands, 150 eV screening cutoff): 14 s on 16 vCPUs (Intel Xeon).", "DD-RSH-CAM single point (14 atoms, 4×4×4 k-mesh): 9 s on 16 vCPUs (AMD EPYC).", "DD-RSH-CAM's screened stand-in single point with band energies (14 atoms, 4×4×4 k-mesh, bands at 1 k-point): 13 s on 16 vCPUs (AMD EPYC).", "r²SCAN+SOC single point with band energies (14 atoms, 4×4×4 k-mesh, with a search for the band edges over many further k-points): 1.8 min on 16 vCPUs (Intel Xeon).", "DD-RSH-CAM+SOC single point (14 atoms, 4×4×4 k-mesh): 1.7 min on 16 vCPUs (AMD EPYC).", "DD-RSH-CAM's screened stand-in+SOC single point with band energies (14 atoms, 4×4×4 k-mesh, bands at 1 k-point): 86 s on 16 vCPUs (AMD EPYC).", "Together these used 2.3 vCPU-hours."]}}